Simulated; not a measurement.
{"material": "amorphous Al₀.₅Sc₀.₅O₁.₀₉N₀.₂₇ on GaN", "family": "amorphous insulators on GaN and silicon carbide", "design": {"channel": "GaN", "host": "Al", "guest": "Sc", "share": 0.5, "nitrogen": 0.2}, "what": "one periodic stack of amorphous Al₀.₅Sc₀.₅O₁.₀₉N₀.₂₇ and GaN(0001), with two interfaces", "formula": "Al26Ga120Sc26H18N136O63", "method": "Quenched from the melt with the learned potential PET-MAD, and partly relaxed in r²SCAN with the channel's inner planes held. The barriers use this stack's line-up, HSE06 edges for the channel, and dielectric-dependent PBE0 edges for the vibrating glass. The channel is two mirrored halves, whose backs are capped with hydrogen and face each other across a gap.", "check_against_measurements": {"summary": "Barriers for holes were compared with 18 photoemission values from three groups, mostly of simple oxides on GaN. A change of insulator within one group's values was 0.63 eV off, against 1.03 eV for predicting no change, but among the metal oxides alone it was hardly better than predicting no change. Barriers for electrons failed the same check (1.6 eV off, no better than no change), and oxynitrides, the interface's own dipole and the other properties are unchecked.", "properties": {"barrier for holes": {"bar": "missed, with an error in a change of 0.63 eV, where 0.5 was allowed and predicting no change gives 1.03", "least_change_taken_as_resolved": "0.65 eV"}}, "failed": {"barrier for electrons": "an error in a change of 1.63 eV, against a bar of 0.50 and 1.60 for predicting no change"}}, "known_limit": "Against 12 measured cases on GaN and SiC, ten of this method's conduction edges were within about 0.8 eV, as often high as low. MgO's was about 3 eV too low, and that of an oxide of Al and Ti 1.5 eV too high. So a change in the barrier for electrons between insulators was no better than predicting none.", "caveats": ["By our own rule, a cell is partly crystallised if its cations' strongest Bragg peak is over half a perfect crystal's. Glassy ones have 0.15 to 0.4 of it, and some lie between.", "The hybrid's gaps of these glasses can miss those of real films by about 2 eV either way. Silica's is 9.9 eV against a measured 8.9 (Afanas'ev and Stesmans, 2000), and MgO's barriers on GaN are 2.3 eV for holes and 0.1 for electrons, against a measured 1.2 and 2.8 (Supardan and colleagues, 2019)."], "against_photoemission": "This very pair wasn't compared. In the check's Al₂O₃ on GaN, the insulator's conduction edge over the channel's valence edge is 0.13 eV above the median of 3 series of measurements (whose values span 0.8 eV), and the barrier for holes is within 0.1 eV of the median of 2 series of measurements (whose values span 0.8 eV). In the check's Al₀.₆₄Ti₀.₃₆O₁.₆₈ on GaN, the insulator's conduction edge over the channel's valence edge is 1.55 eV above one group's measured value, and the barrier for holes is 0.66 eV above one group's measured value. Nitrogen moves the valence edge, and this design may miss by another amount.", "quench_ps": 13.8, "partly_crystallised": false, "strongest_bragg_peak_of_the_cations": 0.313, "barriers_ev": {"electrons": 1.588, "holes": 0.299}, "r2scan_gap_at_one_k_point_ev": 1.607, "largest_force_left_ev_angstrom": 0.089, "structure_from_learned_potential": {"lattice_angstrom": [[9.567, 5.524, 0.0], [-9.567, 5.524, 0.0], [0.0, 0.0, 46.066]], "sites_fractional": [["Ga", 0.9975, 0.5004, 0.6073], ["Ga", 0.1705, 0.8379, 0.6073], ["Ga", 0.0041, 0.0022, 0.6093], ["Ga", 0.1691, 0.3325, 0.6081], ["Ga", 0.3311, 0.6659, 0.6088], ["Ga", 0.3373, 0.1703, 0.6069], ["Ga", 0.5029, 0.5033, 0.6068], ["Ga", 0.665, 0.8386, 0.6131], ["Ga", 0.5046, 0.0065, 0.6086], ["Ga", 0.6674, 0.3343, 0.612], ["Ga", 0.8278, 0.6686, 0.6091], ["Ga", 0.8355, 0.1695, 0.6098], ["N", 0.1655, 0.6677, 0.5949], ["N", 0.3376, 0.0038, 0.5942], ["N", 0.1679, 0.1671, 0.5945], ["N", 0.3337, 0.5006, 0.5948], ["N", 0.4983, 0.8345, 0.5963], ["N", 0.505, 0.3366, 0.5943], ["N", 0.6661, 0.675, 0.5949], ["N", 0.835, 0.0016, 0.5967], ["N", 0.6707, 0.1709, 0.5952], ["N", 0.8315, 0.5028, 0.5958], ["N", 0.9998, 0.8339, 0.5954], ["N", 0.0024, 0.3341, 0.5948], ["Ga", 0.1666, 0.6666, 0.5524], ["Ga", 0.3345, 0.0006, 0.5521], ["Ga", 0.1665, 0.1665, 0.5523], ["Ga", 0.3334, 0.5, 0.5524], ["Ga", 0.5006, 0.8335, 0.5534], ["Ga", 0.5017, 0.3339, 0.5525], ["Ga", 0.667, 0.6688, 0.5528], ["Ga", 0.8329, 0.9997, 0.5537], ["Ga", 0.6675, 0.1679, 0.553], ["Ga", 0.8321, 0.4999, 0.5531], ["Ga", 0.9995, 0.8333, 0.5528], ["Ga", 0.9999, 0.3327, 0.5525], ["N", 0.0, 0.5, 0.5388], ["N", 0.1667, 0.8333, 0.5388], ["N", 0.0, 0.0, 0.5388], ["N", 0.1667, 0.3333, 0.5388], ["N", 0.3333, 0.6667, 0.5388], ["N", 0.3333, 0.1667, 0.5388], ["N", 0.5, 0.5, 0.5388], ["N", 0.6667, 0.8333, 0.5388], ["N", 0.5, 0.0, 0.5388], ["N", 0.6667, 0.3333, 0.5388], ["N", 0.8333, 0.6667, 0.5388], ["N", 0.8333, 0.1667, 0.5388], ["Ga", 0.0, 0.5, 0.4963], ["Ga", 0.1667, 0.8333, 0.4963], ["Ga", 0.0, 0.0, 0.4963], ["Ga", 0.1667, 0.3333, 0.4963], ["Ga", 0.3333, 0.6667, 0.4963], ["Ga", 0.3333, 0.1667, 0.4963], ["Ga", 0.5, 0.5, 0.4963], ["Ga", 0.6667, 0.8333, 0.4963], ["Ga", 0.5, 0.0, 0.4963], ["Ga", 0.6667, 0.3333, 0.4963], ["Ga", 0.8333, 0.6667, 0.4963], ["Ga", 0.8333, 0.1667, 0.4963], ["N", 0.1667, 0.6667, 0.4824], ["N", 0.3333, 1.0, 0.4824], ["N", 0.1667, 0.1667, 0.4824], ["N", 0.3333, 0.5, 0.4824], ["N", 0.5, 0.8333, 0.4824], ["N", 0.5, 0.3333, 0.4824], ["N", 0.6667, 0.6667, 0.4824], ["N", 0.8333, 1.0, 0.4824], ["N", 0.6667, 0.1667, 0.4824], ["N", 0.8333, 0.5, 0.4824], ["N", 0.0, 0.8333, 0.4824], ["N", 1.0, 0.3333, 0.4824], ["Ga", 0.1667, 0.6667, 0.4399], ["Ga", 0.3333, 1.0, 0.4399], ["Ga", 0.1667, 0.1667, 0.4399], ["Ga", 0.3333, 0.5, 0.4399], ["Ga", 0.5, 0.8333, 0.4399], ["Ga", 0.5, 0.3333, 0.4399], ["Ga", 0.6667, 0.6667, 0.4399], ["Ga", 0.8333, 1.0, 0.4399], ["Ga", 0.6667, 0.1667, 0.4399], ["Ga", 0.8333, 0.5, 0.4399], ["Ga", 0.0, 0.8333, 0.4399], ["Ga", 1.0, 0.3333, 0.4399], ["N", 0.0, 0.5, 0.426], ["N", 0.1667, 0.8333, 0.426], ["N", 0.0, 0.0, 0.426], ["N", 0.1667, 0.3333, 0.426], ["N", 0.3333, 0.6667, 0.426], ["N", 0.3333, 0.1667, 0.426], ["N", 0.5, 0.5, 0.426], ["N", 0.6667, 0.8333, 0.426], ["N", 0.5, 0.0, 0.426], ["N", 0.6667, 0.3333, 0.426], ["N", 0.8333, 0.6667, 0.426], ["N", 0.8333, 0.1667, 0.426], ["Ga", 0.0, 0.5, 0.3836], ["Ga", 0.1667, 0.8333, 0.3836], ["Ga", 0.0, 0.0, 0.3836], ["Ga", 0.1667, 0.3333, 0.3836], ["Ga", 0.3333, 0.6667, 0.3836], ["Ga", 0.3333, 0.1667, 0.3836], ["Ga", 0.5, 0.5, 0.3836], ["Ga", 0.6667, 0.8333, 0.3836], ["Ga", 0.5, 0.0, 0.3836], ["Ga", 0.6667, 0.3333, 0.3836], ["Ga", 0.8333, 0.6667, 0.3836], ["Ga", 0.8333, 0.1667, 0.3836], ["N", 0.1667, 0.6667, 0.3697], ["N", 0.3333, 1.0, 0.3697], ["N", 0.1667, 0.1667, 0.3697], ["N", 0.3333, 0.5, 0.3697], ["N", 0.5, 0.8333, 0.3697], ["N", 0.5, 0.3333, 0.3697], ["N", 0.6667, 0.6667, 0.3697], ["N", 0.8333, 1.0, 0.3697], ["N", 0.6667, 0.1667, 0.3697], ["N", 0.8333, 0.5, 0.3697], ["N", 0.0, 0.8333, 0.3697], ["N", 1.0, 0.3333, 0.3697], ["H", 0.3333, 1.0, 0.3475], ["H", 0.1667, 0.1667, 0.3475], ["H", 0.3333, 0.5, 0.3475], ["H", 0.5, 0.8333, 0.3475], ["H", 0.6667, 0.6667, 0.3475], ["H", 0.6667, 0.1667, 0.3475], ["H", 0.8333, 0.5, 0.3475], ["H", 0.0, 0.8333, 0.3475], ["H", 1.0, 0.3333, 0.3475], ["Ga", 0.9981, 0.4979, 0.0068], ["Ga", 0.1623, 0.8339, 0.0008], ["Ga", 0.0001, 0.0055, 0.9996], ["Ga", 0.1609, 0.3305, 0.0006], ["Ga", 0.3393, 0.6685, 0.9969], ["Ga", 0.3284, 0.161, 0.0002], ["Ga", 0.4951, 0.4952, 0.9991], ["Ga", 0.6658, 0.8287, 0.9999], ["Ga", 0.4958, 0.9948, 0.9985], ["Ga", 0.6578, 0.3276, 0.0016], ["Ga", 0.8307, 0.6671, 0.0007], ["Ga", 0.8262, 0.163, 0.0004], ["N", 0.168, 0.6659, 0.012], ["N", 0.3301, 0.9945, 0.015], ["N", 0.1648, 0.168, 0.0146], ["N", 0.329, 0.499, 0.0131], ["N", 0.5006, 0.8302, 0.0138], ["N", 0.4946, 0.3306, 0.0148], ["N", 0.6631, 0.662, 0.014], ["N", 0.8298, 0.9983, 0.0136], ["N", 0.661, 0.1623, 0.0143], ["N", 0.8304, 0.4987, 0.0135], ["N", 0.9961, 0.8347, 0.0139], ["N", 0.9938, 0.3295, 0.0149], ["Ga", 0.1697, 0.6687, 0.0565], ["Ga", 0.3341, 0.0001, 0.0565], ["Ga", 0.1669, 0.1667, 0.0565], ["Ga", 0.3333, 0.5005, 0.0557], ["Ga", 0.5002, 0.8333, 0.0559], ["Ga", 0.4985, 0.333, 0.0566], ["Ga", 0.6655, 0.6661, 0.0563], ["Ga", 0.8328, 0.9993, 0.0562], ["Ga", 0.6653, 0.1651, 0.0564], ["Ga", 0.8314, 0.4998, 0.0572], ["Ga", 0.9999, 0.8343, 0.0564], ["Ga", 0.9994, 0.3311, 0.0575], ["N", 0.0, 0.5, 0.0703], ["N", 0.1667, 0.8333, 0.0703], ["N", 0.0, 0.0, 0.0703], ["N", 0.1667, 0.3333, 0.0703], ["N", 0.3333, 0.6667, 0.0703], ["N", 0.3333, 0.1667, 0.0703], ["N", 0.5, 0.5, 0.0703], ["N", 0.6667, 0.8333, 0.0703], ["N", 0.5, 0.0, 0.0703], ["N", 0.6667, 0.3333, 0.0703], ["N", 0.8333, 0.6667, 0.0703], ["N", 0.8333, 0.1667, 0.0703], ["Ga", 0.0, 0.5, 0.1128], ["Ga", 0.1667, 0.8333, 0.1128], ["Ga", 0.0, 0.0, 0.1128], ["Ga", 0.1667, 0.3333, 0.1128], ["Ga", 0.3333, 0.6667, 0.1128], ["Ga", 0.3333, 0.1667, 0.1128], ["Ga", 0.5, 0.5, 0.1128], ["Ga", 0.6667, 0.8333, 0.1128], ["Ga", 0.5, 0.0, 0.1128], ["Ga", 0.6667, 0.3333, 0.1128], ["Ga", 0.8333, 0.6667, 0.1128], ["Ga", 0.8333, 0.1667, 0.1128], ["N", 0.1667, 0.6667, 0.1267], ["N", 0.3333, 1.0, 0.1267], ["N", 0.1667, 0.1667, 0.1267], ["N", 0.3333, 0.5, 0.1267], ["N", 0.5, 0.8333, 0.1267], ["N", 0.5, 0.3333, 0.1267], ["N", 0.6667, 0.6667, 0.1267], ["N", 0.8333, 1.0, 0.1267], ["N", 0.6667, 0.1667, 0.1267], ["N", 0.8333, 0.5, 0.1267], ["N", 0.0, 0.8333, 0.1267], ["N", 1.0, 0.3333, 0.1267], ["Ga", 0.1667, 0.6667, 0.1691], ["Ga", 0.3333, 1.0, 0.1691], ["Ga", 0.1667, 0.1667, 0.1691], ["Ga", 0.3333, 0.5, 0.1691], ["Ga", 0.5, 0.8333, 0.1691], ["Ga", 0.5, 0.3333, 0.1691], ["Ga", 0.6667, 0.6667, 0.1691], ["Ga", 0.8333, 1.0, 0.1691], ["Ga", 0.6667, 0.1667, 0.1691], ["Ga", 0.8333, 0.5, 0.1691], ["Ga", 0.0, 0.8333, 0.1691], ["Ga", 1.0, 0.3333, 0.1691], ["N", 0.0, 0.5, 0.183], ["N", 0.1667, 0.8333, 0.183], ["N", 0.0, 0.0, 0.183], ["N", 0.1667, 0.3333, 0.183], ["N", 0.3333, 0.6667, 0.183], ["N", 0.3333, 0.1667, 0.183], ["N", 0.5, 0.5, 0.183], ["N", 0.6667, 0.8333, 0.183], ["N", 0.5, 0.0, 0.183], ["N", 0.6667, 0.3333, 0.183], ["N", 0.8333, 0.6667, 0.183], ["N", 0.8333, 0.1667, 0.183], ["Ga", 0.0, 0.5, 0.2255], ["Ga", 0.1667, 0.8333, 0.2255], ["Ga", 0.0, 0.0, 0.2255], ["Ga", 0.1667, 0.3333, 0.2255], ["Ga", 0.3333, 0.6667, 0.2255], ["Ga", 0.3333, 0.1667, 0.2255], ["Ga", 0.5, 0.5, 0.2255], ["Ga", 0.6667, 0.8333, 0.2255], ["Ga", 0.5, 0.0, 0.2255], ["Ga", 0.6667, 0.3333, 0.2255], ["Ga", 0.8333, 0.6667, 0.2255], ["Ga", 0.8333, 0.1667, 0.2255], ["N", 0.1667, 0.6667, 0.2394], ["N", 0.3333, 1.0, 0.2394], ["N", 0.1667, 0.1667, 0.2394], ["N", 0.3333, 0.5, 0.2394], ["N", 0.5, 0.8333, 0.2394], ["N", 0.5, 0.3333, 0.2394], ["N", 0.6667, 0.6667, 0.2394], ["N", 0.8333, 1.0, 0.2394], ["N", 0.6667, 0.1667, 0.2394], ["N", 0.8333, 0.5, 0.2394], ["N", 0.0, 0.8333, 0.2394], ["N", 1.0, 0.3333, 0.2394], ["H", 0.3333, 1.0, 0.2616], ["H", 0.1667, 0.1667, 0.2616], ["H", 0.3333, 0.5, 0.2616], ["H", 0.5, 0.8333, 0.2616], ["H", 0.6667, 0.6667, 0.2616], ["H", 0.6667, 0.1667, 0.2616], ["H", 0.8333, 0.5, 0.2616], ["H", 0.0, 0.8333, 0.2616], ["H", 1.0, 0.3333, 0.2616], ["Al", 0.5468, 0.7523, 0.8821], ["O", 0.0603, 0.7099, 0.6964], ["Al", 0.7481, 0.2708, 0.9422], ["O", 0.6664, 0.8207, 0.9583], ["Al", 0.0014, 0.6767, 0.7661], ["O", 0.8276, 0.1817, 0.9603], ["O", 0.2743, 0.9919, 0.9115], ["O", 0.1783, 0.5332, 0.6976], ["N", 0.7562, 0.5258, 0.8545], ["O", 0.2766, 0.0261, 0.6971], ["O", 0.5177, 0.5237, 0.7917], ["Al", 0.0724, 0.2532, 0.7799], ["O", 0.4373, 0.0162, 0.747], ["Al", 0.0248, 0.5501, 0.7135], ["N", 0.6214, 0.9056, 0.9065], ["O", 0.0619, 0.3642, 0.7539], ["O", 0.8791, 0.8609, 0.6961], ["Sc", 0.8951, 0.957, 0.8034], ["Sc", 0.8423, 0.9627, 0.9306], ["Sc", 0.3143, 0.4744, 0.9371], ["O", 0.2948, 0.2923, 0.9183], ["Sc", 0.7327, 0.3275, 0.8701], ["O", 0.8277, 0.563, 0.7927], ["N", 0.0465, 0.7766, 0.8529], ["Sc", 0.4702, 0.3088, 0.9385], ["N", 0.0639, 0.8589, 0.7509], ["Al", 0.4092, 0.3696, 0.7694], ["O", 0.0006, 0.0358, 0.9602], ["O", 0.6491, 0.5532, 0.6972], ["O", 0.1976, 0.6604, 0.8867], ["N", 0.6577, 0.8434, 0.6548], ["O", 0.1658, 0.3306, 0.6497], ["O", 0.4595, 0.7481, 0.8491], ["N", 0.5871, 0.3725, 0.7468], ["O", 0.6469, 0.3196, 0.9617], ["O", 0.4652, 0.7569, 0.746], ["N", 0.3893, 0.8509, 0.6927], ["O", 0.0862, 0.6986, 0.8], ["O", 0.1311, 0.431, 0.9102], ["Al", 0.25, 0.5383, 0.8815], ["O", 0.8157, 0.6933, 0.6489], ["N", 0.3295, 0.1727, 0.7668], ["O", 0.4954, 0.4941, 0.848], ["Sc", 0.8907, 0.8866, 0.7376], ["Sc", 0.6029, 0.9728, 0.7451], ["O", 0.9209, 0.4082, 0.9343], ["N", 0.7586, 0.1598, 0.8553], ["O", 0.1932, 0.4398, 0.8498], ["O", 0.3728, 0.6741, 0.9567], ["Sc", 0.9014, 0.2198, 0.7248], ["O", 0.829, 0.1741, 0.6505], ["Sc", 0.6616, 0.6211, 0.9355], ["O", 0.7603, 0.1884, 0.7612], ["Al", 0.5097, 0.3424, 0.6612], ["O", 0.1416, 0.6496, 0.7452], ["O", 0.9415, 0.441, 0.8723], ["N", 0.6657, 0.3312, 0.6536], ["O", 0.0045, 0.6672, 0.9142], ["Al", 0.1356, 0.4654, 0.6613], ["O", 0.8997, 0.3744, 0.8157], ["Sc", 0.2302, 0.8495, 0.7236], ["Sc", 0.9956, 0.8114, 0.6699], ["O", 0.25, 0.3618, 0.7905], ["Sc", 0.7423, 0.3663, 0.7722], ["Al", 0.7217, 0.5384, 0.7303], ["Al", 0.9879, 0.7778, 0.9385], ["Al", 0.3356, 0.9533, 0.6681], ["O", 0.9526, 0.1669, 0.8105], ["O", 0.147, 0.8388, 0.9601], ["O", 0.0239, 0.1627, 0.6998], ["Al", 0.61, 0.5177, 0.8756], ["Sc", 0.8733, 0.7773, 0.8681], ["N", 0.3187, 0.1322, 0.9604], ["Sc", 0.4387, 0.0739, 0.7897], ["Sc", 0.2615, 0.5639, 0.7573], ["O", 0.0261, 0.0886, 0.7627], ["O", 0.4725, 0.6261, 0.6891], ["O", 0.351, 0.1955, 0.6466], ["Sc", 0.4299, 0.1846, 0.7282], ["O", 0.1349, 0.3441, 0.9613], ["O", 0.899, 0.3714, 0.7002], ["N", 0.9649, 0.8914, 0.9112], ["Al", 0.6455, 0.6676, 0.6667], ["Al", 0.3461, 0.6754, 0.6843], ["O", 0.6779, 0.2084, 0.9076], ["N", 0.4761, 0.9668, 0.9583], ["Sc", 0.3593, 0.5092, 0.8225], ["Al", 0.4215, 0.8191, 0.8178], ["Al", 0.7248, 0.0857, 0.8922], ["O", 0.3991, 0.3163, 0.6946], ["O", 0.2837, 0.622, 0.6478], ["Al", 0.3255, 0.9781, 0.9474], ["O", 0.611, 0.2366, 0.8043], ["N", 0.7146, 0.0321, 0.7058], ["Al", 0.5754, 0.9403, 0.6761], ["O", 0.749, 0.9081, 0.7685], ["O", 0.1, 0.9778, 0.8066], ["Sc", 0.7356, 0.1468, 0.8095], ["O", 0.7378, 0.6887, 0.7471], ["O", 0.0276, 0.0149, 0.6504], ["N", 0.493, 0.4869, 0.9582], ["O", 0.612, 0.4426, 0.9088], ["Al", 0.5215, 0.843, 0.9427], ["O", 0.3507, 0.6588, 0.797], ["O", 0.9846, 0.4619, 0.6476], ["O", 0.9035, 0.1489, 0.9095], ["Sc", 0.5849, 0.7058, 0.7668], ["Al", 0.4683, 0.4888, 0.7082], ["Sc", 0.8549, 0.0154, 0.6746], ["Al", 0.1487, 0.031, 0.7696], ["Sc", 0.1665, 0.0941, 0.9289], ["O", 0.4987, 0.0106, 0.6492], ["Al", 0.1417, 0.853, 0.8201], ["O", 0.836, 0.6794, 0.9601], ["O", 0.4088, 0.5983, 0.8999], ["Sc", 0.6867, 0.5869, 0.8179], ["Sc", 0.9435, 0.5679, 0.8314], ["Sc", 0.1606, 0.8169, 0.8882], ["Sc", 0.9749, 0.3024, 0.8461], ["Al", 0.8207, 0.3244, 0.6644], ["O", 0.8823, 0.5399, 0.7392], ["O", 0.5571, 0.9642, 0.7982], ["O", 0.1826, 0.865, 0.6469], ["O", 0.6715, 0.6909, 0.8902], ["Al", 0.0292, 0.5263, 0.9055], ["O", 0.5293, 0.503, 0.6466], ["O", 0.3936, 0.4822, 0.7421], ["N", 0.7865, 0.795, 0.8293], ["Al", 0.9959, 0.2938, 0.9354], ["O", 0.3255, 0.9157, 0.8202], ["Sc", 0.1848, 0.1813, 0.6739]]}, "structure_after_r2scan": {"lattice_angstrom": [[9.567, 5.524, 0.0], [-9.567, 5.524, 0.0], [0.0, 0.0, 46.066]], "sites_fractional": [["Ga", 0.9983, 0.5001, 0.6073], ["Ga", 0.1717, 0.8381, 0.6077], ["Ga", 0.0054, 0.0023, 0.6096], ["Ga", 0.1698, 0.3326, 0.608], ["Ga", 0.3321, 0.6655, 0.6088], ["Ga", 0.3381, 0.1704, 0.6071], ["Ga", 0.5043, 0.503, 0.6071], ["Ga", 0.6662, 0.8381, 0.6133], ["Ga", 0.5051, 0.0058, 0.6088], ["Ga", 0.6684, 0.3336, 0.6119], ["Ga", 0.8292, 0.6689, 0.6095], ["Ga", 0.8364, 0.1692, 0.6098], ["N", 0.1664, 0.6678, 0.595], ["N", 0.3384, 0.0039, 0.5943], ["N", 0.1689, 0.1673, 0.5946], ["N", 0.3352, 0.5005, 0.5949], ["N", 0.4993, 0.8342, 0.5963], ["N", 0.5059, 0.3365, 0.5943], ["N", 0.6674, 0.6745, 0.595], ["N", 0.8362, 0.0014, 0.5968], ["N", 0.6713, 0.1699, 0.5952], ["N", 0.8326, 0.503, 0.5958], ["N", 0.0011, 0.8341, 0.5956], ["N", 0.0032, 0.3341, 0.5946], ["Ga", 0.1667, 0.6668, 0.5526], ["Ga", 0.3346, 0.0007, 0.5523], ["Ga", 0.1666, 0.1665, 0.5524], ["Ga", 0.3336, 0.5, 0.5526], ["Ga", 0.5007, 0.8336, 0.5536], ["Ga", 0.5018, 0.3339, 0.5525], ["Ga", 0.6672, 0.6688, 0.553], ["Ga", 0.8331, 0.9997, 0.5539], ["Ga", 0.6674, 0.1677, 0.5531], ["Ga", 0.8322, 0.5001, 0.5532], ["Ga", 0.9996, 0.8333, 0.5531], ["Ga", 1.0, 0.3326, 0.5526], ["N", 0.0, 0.5, 0.5388], ["N", 0.1667, 0.8333, 0.5388], ["N", 0.0, 0.0, 0.5388], ["N", 0.1667, 0.3333, 0.5388], ["N", 0.3333, 0.6667, 0.5388], ["N", 0.3333, 0.1667, 0.5388], ["N", 0.5, 0.5, 0.5388], ["N", 0.6667, 0.8333, 0.5388], ["N", 0.5, 0.0, 0.5388], ["N", 0.6667, 0.3333, 0.5388], ["N", 0.8333, 0.6667, 0.5388], ["N", 0.8333, 0.1667, 0.5388], ["Ga", 0.0, 0.5, 0.4963], ["Ga", 0.1667, 0.8333, 0.4963], ["Ga", 0.0, 0.0, 0.4963], ["Ga", 0.1667, 0.3333, 0.4963], ["Ga", 0.3333, 0.6667, 0.4963], ["Ga", 0.3333, 0.1667, 0.4963], ["Ga", 0.5, 0.5, 0.4963], ["Ga", 0.6667, 0.8333, 0.4963], ["Ga", 0.5, 0.0, 0.4963], ["Ga", 0.6667, 0.3333, 0.4963], ["Ga", 0.8333, 0.6667, 0.4963], ["Ga", 0.8333, 0.1667, 0.4963], ["N", 0.1667, 0.6667, 0.4824], ["N", 0.3333, 1.0, 0.4824], ["N", 0.1667, 0.1667, 0.4824], ["N", 0.3333, 0.5, 0.4824], ["N", 0.5, 0.8333, 0.4824], ["N", 0.5, 0.3333, 0.4824], ["N", 0.6667, 0.6667, 0.4824], ["N", 0.8333, 1.0, 0.4824], ["N", 0.6667, 0.1667, 0.4824], ["N", 0.8333, 0.5, 0.4824], ["N", 0.0, 0.8333, 0.4824], ["N", 1.0, 0.3333, 0.4824], ["Ga", 0.1667, 0.6667, 0.4399], ["Ga", 0.3333, 1.0, 0.4399], ["Ga", 0.1667, 0.1667, 0.4399], ["Ga", 0.3333, 0.5, 0.4399], ["Ga", 0.5, 0.8333, 0.4399], ["Ga", 0.5, 0.3333, 0.4399], ["Ga", 0.6667, 0.6667, 0.4399], ["Ga", 0.8333, 1.0, 0.4399], ["Ga", 0.6667, 0.1667, 0.4399], ["Ga", 0.8333, 0.5, 0.4399], ["Ga", 0.0, 0.8333, 0.4399], ["Ga", 1.0, 0.3333, 0.4399], ["N", 0.0, 0.5, 0.426], ["N", 0.1667, 0.8333, 0.426], ["N", 0.0, 0.0, 0.426], ["N", 0.1667, 0.3333, 0.426], ["N", 0.3333, 0.6667, 0.426], ["N", 0.3333, 0.1667, 0.426], ["N", 0.5, 0.5, 0.426], ["N", 0.6667, 0.8333, 0.426], ["N", 0.5, 0.0, 0.426], ["N", 0.6667, 0.3333, 0.426], ["N", 0.8333, 0.6667, 0.426], ["N", 0.8333, 0.1667, 0.426], ["Ga", 0.0, 0.5, 0.3836], ["Ga", 0.1667, 0.8333, 0.3836], ["Ga", 0.0, 0.0, 0.3836], ["Ga", 0.1667, 0.3333, 0.3836], ["Ga", 0.3333, 0.6667, 0.3836], ["Ga", 0.3333, 0.1667, 0.3836], ["Ga", 0.5, 0.5, 0.3836], ["Ga", 0.6667, 0.8333, 0.3836], ["Ga", 0.5, 0.0, 0.3836], ["Ga", 0.6667, 0.3333, 0.3836], ["Ga", 0.8333, 0.6667, 0.3836], ["Ga", 0.8333, 0.1667, 0.3836], ["N", 0.1667, 0.6667, 0.3697], ["N", 0.3333, 1.0, 0.3697], ["N", 0.1667, 0.1667, 0.3697], ["N", 0.3333, 0.5, 0.3697], ["N", 0.5, 0.8333, 0.3697], ["N", 0.5, 0.3333, 0.3697], ["N", 0.6667, 0.6667, 0.3697], ["N", 0.8333, 1.0, 0.3697], ["N", 0.6667, 0.1667, 0.3697], ["N", 0.8333, 0.5, 0.3697], ["N", 0.0, 0.8333, 0.3697], ["N", 1.0, 0.3333, 0.3697], ["H", 0.3333, 1.0, 0.3475], ["H", 0.1667, 0.1667, 0.3475], ["H", 0.3333, 0.5, 0.3475], ["H", 0.5, 0.8333, 0.3475], ["H", 0.6667, 0.6667, 0.3475], ["H", 0.6667, 0.1667, 0.3475], ["H", 0.8333, 0.5, 0.3475], ["H", 0.0, 0.8333, 0.3475], ["H", 1.0, 0.3333, 0.3475], ["Ga", 0.9991, 0.4976, 0.006], ["Ga", 0.1632, 0.8341, 0.0004], ["Ga", 0.0014, 0.0062, 0.9993], ["Ga", 0.1622, 0.3309, 0.0006], ["Ga", 0.3409, 0.6684, 0.9967], ["Ga", 0.3298, 0.1609, 0.9999], ["Ga", 0.4972, 0.4952, 0.9987], ["Ga", 0.6673, 0.829, 0.9997], ["Ga", 0.4966, 0.9939, 0.9982], ["Ga", 0.6589, 0.3272, 0.0011], ["Ga", 0.8328, 0.6674, 0.0003], ["Ga", 0.8273, 0.1636, 0.0001], ["N", 0.169, 0.666, 0.0119], ["N", 0.331, 0.9942, 0.0149], ["N", 0.1661, 0.1682, 0.0145], ["N", 0.3308, 0.4991, 0.013], ["N", 0.502, 0.8299, 0.0138], ["N", 0.4963, 0.3304, 0.0146], ["N", 0.6653, 0.6626, 0.0137], ["N", 0.8311, 0.999, 0.0134], ["N", 0.662, 0.1623, 0.0141], ["N", 0.8315, 0.4987, 0.0134], ["N", 0.9975, 0.8353, 0.0137], ["N", 0.995, 0.3298, 0.0148], ["Ga", 0.1697, 0.6687, 0.0562], ["Ga", 0.3341, 1.0, 0.0563], ["Ga", 0.1671, 0.1667, 0.0563], ["Ga", 0.3336, 0.5005, 0.0555], ["Ga", 0.5004, 0.8333, 0.0558], ["Ga", 0.4987, 0.333, 0.0563], ["Ga", 0.6657, 0.6661, 0.0561], ["Ga", 0.8328, 0.9994, 0.0559], ["Ga", 0.6653, 0.1651, 0.0561], ["Ga", 0.8315, 0.4998, 0.0569], ["Ga", 0.9999, 0.8344, 0.0562], ["Ga", 0.9994, 0.3312, 0.0573], ["N", 0.0, 0.5, 0.0703], ["N", 0.1667, 0.8333, 0.0703], ["N", 0.0, 0.0, 0.0703], ["N", 0.1667, 0.3333, 0.0703], ["N", 0.3333, 0.6667, 0.0703], ["N", 0.3333, 0.1667, 0.0703], ["N", 0.5, 0.5, 0.0703], ["N", 0.6667, 0.8333, 0.0703], ["N", 0.5, 0.0, 0.0703], ["N", 0.6667, 0.3333, 0.0703], ["N", 0.8333, 0.6667, 0.0703], ["N", 0.8333, 0.1667, 0.0703], ["Ga", 0.0, 0.5, 0.1128], ["Ga", 0.1667, 0.8333, 0.1128], ["Ga", 0.0, 0.0, 0.1128], ["Ga", 0.1667, 0.3333, 0.1128], ["Ga", 0.3333, 0.6667, 0.1128], ["Ga", 0.3333, 0.1667, 0.1128], ["Ga", 0.5, 0.5, 0.1128], ["Ga", 0.6667, 0.8333, 0.1128], ["Ga", 0.5, 0.0, 0.1128], ["Ga", 0.6667, 0.3333, 0.1128], ["Ga", 0.8333, 0.6667, 0.1128], ["Ga", 0.8333, 0.1667, 0.1128], ["N", 0.1667, 0.6667, 0.1267], ["N", 0.3333, 1.0, 0.1267], ["N", 0.1667, 0.1667, 0.1267], ["N", 0.3333, 0.5, 0.1267], ["N", 0.5, 0.8333, 0.1267], ["N", 0.5, 0.3333, 0.1267], ["N", 0.6667, 0.6667, 0.1267], ["N", 0.8333, 1.0, 0.1267], ["N", 0.6667, 0.1667, 0.1267], ["N", 0.8333, 0.5, 0.1267], ["N", 0.0, 0.8333, 0.1267], ["N", 1.0, 0.3333, 0.1267], ["Ga", 0.1667, 0.6667, 0.1691], ["Ga", 0.3333, 1.0, 0.1691], ["Ga", 0.1667, 0.1667, 0.1691], ["Ga", 0.3333, 0.5, 0.1691], ["Ga", 0.5, 0.8333, 0.1691], ["Ga", 0.5, 0.3333, 0.1691], ["Ga", 0.6667, 0.6667, 0.1691], ["Ga", 0.8333, 1.0, 0.1691], ["Ga", 0.6667, 0.1667, 0.1691], ["Ga", 0.8333, 0.5, 0.1691], ["Ga", 0.0, 0.8333, 0.1691], ["Ga", 1.0, 0.3333, 0.1691], ["N", 0.0, 0.5, 0.183], ["N", 0.1667, 0.8333, 0.183], ["N", 0.0, 0.0, 0.183], ["N", 0.1667, 0.3333, 0.183], ["N", 0.3333, 0.6667, 0.183], ["N", 0.3333, 0.1667, 0.183], ["N", 0.5, 0.5, 0.183], ["N", 0.6667, 0.8333, 0.183], ["N", 0.5, 0.0, 0.183], ["N", 0.6667, 0.3333, 0.183], ["N", 0.8333, 0.6667, 0.183], ["N", 0.8333, 0.1667, 0.183], ["Ga", 0.0, 0.5, 0.2255], ["Ga", 0.1667, 0.8333, 0.2255], ["Ga", 0.0, 0.0, 0.2255], ["Ga", 0.1667, 0.3333, 0.2255], ["Ga", 0.3333, 0.6667, 0.2255], ["Ga", 0.3333, 0.1667, 0.2255], ["Ga", 0.5, 0.5, 0.2255], ["Ga", 0.6667, 0.8333, 0.2255], ["Ga", 0.5, 0.0, 0.2255], ["Ga", 0.6667, 0.3333, 0.2255], ["Ga", 0.8333, 0.6667, 0.2255], ["Ga", 0.8333, 0.1667, 0.2255], ["N", 0.1667, 0.6667, 0.2394], ["N", 0.3333, 1.0, 0.2394], ["N", 0.1667, 0.1667, 0.2394], ["N", 0.3333, 0.5, 0.2394], ["N", 0.5, 0.8333, 0.2394], ["N", 0.5, 0.3333, 0.2394], ["N", 0.6667, 0.6667, 0.2394], ["N", 0.8333, 1.0, 0.2394], ["N", 0.6667, 0.1667, 0.2394], ["N", 0.8333, 0.5, 0.2394], ["N", 0.0, 0.8333, 0.2394], ["N", 1.0, 0.3333, 0.2394], ["H", 0.3333, 1.0, 0.2616], ["H", 0.1667, 0.1667, 0.2616], ["H", 0.3333, 0.5, 0.2616], ["H", 0.5, 0.8333, 0.2616], ["H", 0.6667, 0.6667, 0.2616], ["H", 0.6667, 0.1667, 0.2616], ["H", 0.8333, 0.5, 0.2616], ["H", 0.0, 0.8333, 0.2616], ["H", 1.0, 0.3333, 0.2616], ["Al", 0.5526, 0.751, 0.8821], ["O", 0.0658, 0.7124, 0.6969], ["Al", 0.7533, 0.274, 0.9415], ["O", 0.6688, 0.8199, 0.9583], ["Al", 0.009, 0.6765, 0.7669], ["O", 0.8306, 0.1837, 0.9601], ["O", 0.28, 0.9935, 0.9114], ["O", 0.18, 0.5332, 0.6975], ["N", 0.7672, 0.5292, 0.855], ["O", 0.2835, 0.026, 0.6976], ["O", 0.5273, 0.5264, 0.7919], ["Al", 0.0822, 0.2539, 0.7803], ["O", 0.4442, 0.0171, 0.7474], ["Al", 0.0296, 0.552, 0.7137], ["N", 0.6247, 0.905, 0.9064], ["O", 0.0694, 0.364, 0.7544], ["O", 0.889, 0.8673, 0.6971], ["Sc", 0.9069, 0.9573, 0.8042], ["Sc", 0.8438, 0.9606, 0.9305], ["Sc", 0.317, 0.4724, 0.937], ["O", 0.2972, 0.2901, 0.9181], ["Sc", 0.7398, 0.3269, 0.8691], ["O", 0.8386, 0.5641, 0.793], ["N", 0.0565, 0.7769, 0.8533], ["Sc", 0.4723, 0.3061, 0.9378], ["N", 0.0737, 0.8601, 0.7519], ["Al", 0.4208, 0.3722, 0.7697], ["O", 0.003, 0.0366, 0.9601], ["O", 0.6542, 0.557, 0.698], ["O", 0.2042, 0.6575, 0.8868], ["N", 0.6603, 0.8429, 0.6551], ["O", 0.1675, 0.3311, 0.6493], ["O", 0.4675, 0.7451, 0.8488], ["N", 0.5931, 0.3747, 0.7476], ["O", 0.6498, 0.3193, 0.9613], ["O", 0.477, 0.7586, 0.746], ["N", 0.3934, 0.8496, 0.6931], ["O", 0.0974, 0.6988, 0.8004], ["O", 0.1348, 0.4278, 0.91], ["Al", 0.2556, 0.535, 0.8816], ["O", 0.8193, 0.6967, 0.6492], ["N", 0.3396, 0.1742, 0.7676], ["O", 0.5037, 0.4911, 0.848], ["Sc", 0.9001, 0.8878, 0.7389], ["Sc", 0.6087, 0.9739, 0.7454], ["O", 0.927, 0.4105, 0.9342], ["N", 0.7649, 0.1572, 0.855], ["O", 0.2005, 0.4379, 0.8498], ["O", 0.376, 0.6724, 0.9567], ["Sc", 0.9072, 0.2227, 0.7251], ["O", 0.8329, 0.1755, 0.6503], ["Sc", 0.665, 0.6196, 0.9351], ["O", 0.7675, 0.1899, 0.761], ["Al", 0.5126, 0.3421, 0.6613], ["O", 0.1484, 0.649, 0.7453], ["O", 0.9482, 0.4397, 0.872], ["N", 0.6684, 0.3307, 0.6534], ["O", 0.0097, 0.6677, 0.9131], ["Al", 0.1371, 0.4653, 0.6613], ["O", 0.9052, 0.3728, 0.816], ["Sc", 0.2379, 0.8498, 0.7245], ["Sc", 0.9992, 0.8132, 0.6707], ["O", 0.259, 0.3629, 0.791], ["Sc", 0.7503, 0.367, 0.7725], ["Al", 0.7276, 0.5413, 0.7309], ["Al", 0.9912, 0.7759, 0.9378], ["Al", 0.3384, 0.9508, 0.6686], ["O", 0.9617, 0.1679, 0.8108], ["O", 0.1492, 0.8392, 0.9597], ["O", 0.0289, 0.168, 0.6995], ["Al", 0.6183, 0.5181, 0.8755], ["Sc", 0.8812, 0.7728, 0.8685], ["N", 0.3218, 0.1318, 0.9604], ["Sc", 0.4461, 0.0748, 0.7903], ["Sc", 0.2693, 0.5629, 0.7578], ["O", 0.0373, 0.0899, 0.7633], ["O", 0.4728, 0.6226, 0.689], ["O", 0.3529, 0.1977, 0.6466], ["Sc", 0.4359, 0.185, 0.7287], ["O", 0.1379, 0.3438, 0.9613], ["O", 0.903, 0.3734, 0.7002], ["N", 0.9671, 0.8909, 0.9113], ["Al", 0.6475, 0.6674, 0.6672], ["Al", 0.3485, 0.6739, 0.6843], ["O", 0.6849, 0.2099, 0.907], ["N", 0.478, 0.965, 0.9581], ["Sc", 0.369, 0.5102, 0.8228], ["Al", 0.4308, 0.8192, 0.8179], ["Al", 0.7298, 0.0852, 0.8921], ["O", 0.4055, 0.3171, 0.6949], ["O", 0.2851, 0.622, 0.6477], ["Al", 0.3283, 0.9779, 0.9473], ["O", 0.6198, 0.2369, 0.8044], ["N", 0.7199, 0.0357, 0.7057], ["Al", 0.5784, 0.9391, 0.6765], ["O", 0.7617, 0.9128, 0.7696], ["O", 0.1114, 0.9789, 0.8075], ["Sc", 0.745, 0.1461, 0.809], ["O", 0.746, 0.691, 0.7483], ["O", 0.031, 0.0172, 0.6504], ["N", 0.4967, 0.4855, 0.9579], ["O", 0.6164, 0.4415, 0.9086], ["Al", 0.524, 0.8418, 0.9424], ["O", 0.3624, 0.6605, 0.7968], ["O", 0.9865, 0.462, 0.6474], ["O", 0.9077, 0.1478, 0.9096], ["Sc", 0.5959, 0.7132, 0.7686], ["Al", 0.4725, 0.4892, 0.7086], ["Sc", 0.8594, 0.0175, 0.6751], ["Al", 0.1585, 0.032, 0.7706], ["Sc", 0.1675, 0.0921, 0.9289], ["O", 0.4998, 0.0077, 0.6493], ["Al", 0.1522, 0.8529, 0.8206], ["O", 0.8397, 0.6783, 0.9597], ["O", 0.4145, 0.5971, 0.9002], ["Sc", 0.6965, 0.5868, 0.8181], ["Sc", 0.9534, 0.568, 0.8314], ["Sc", 0.1729, 0.8166, 0.8881], ["Sc", 0.9835, 0.3016, 0.8461], ["Al", 0.8235, 0.3247, 0.6645], ["O", 0.8885, 0.5423, 0.7394], ["O", 0.5651, 0.9631, 0.7978], ["O", 0.1856, 0.8663, 0.6472], ["O", 0.6768, 0.6901, 0.8903], ["Al", 0.0348, 0.526, 0.9052], ["O", 0.5341, 0.5033, 0.6466], ["O", 0.3967, 0.4788, 0.7424], ["N", 0.7959, 0.7944, 0.8298], ["Al", 0.9989, 0.2932, 0.9354], ["O", 0.3355, 0.9152, 0.8208], ["Sc", 0.1888, 0.1844, 0.674]]}, "definitions": "The barrier for holes is the channel's valence edge less the insulator's, and that for electrons is the insulator's conduction edge less the channel's. By our own rule, the glass's valence edge passes over one filled level for every 20 anions, which in oxides usually puts it 0.2 to 0.7 eV under the highest, and with nitrogen can put it further. Its conduction edge passes over up to as many empty levels that are spread over fewer than ten atoms.", "run_times": ["r²SCAN and HSE06 on the channel's crystal (4 atoms): 11 s on 16 vCPUs (Intel Xeon).", "melt, quench and vibrations of the glass with PET-MAD, 6 runs (118 atoms): 1,931 to 2,620 s each on 4 vCPUs (AMD EPYC).", "r²SCAN relaxation of the glass in the DFT code, 6 runs (118 atoms): 122 to 388 s each on 16 vCPUs (AMD EPYC).", "levels of the glass in the DFT code, once with HSE06 and twice with dielectric-dependent PBE0, 6 runs (118 atoms): 204 to 395 s each on 16 vCPUs (AMD EPYC, Intel Xeon).", "melt and quench of the insulator on the channel with PET-MAD, 10 runs (299 atoms): 754 to 1,615 s each on 16 vCPUs (AMD EPYC, Intel Xeon).", "r²SCAN relaxation of the stack in the DFT code, 10 runs (389 atoms): 342 to 970 s each on 16 vCPUs (Intel Xeon)."]}